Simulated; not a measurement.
{"formula": "Ca2InS4", "space_group": "P-1", "property": "spin–orbit splittings at the band edges", "method": {"name": "r²SCAN with spin–orbit coupling", "program": "dft", "known_error": "In our tests on 11 semiconductors with no atom heavier than tellurium, r²SCAN's split-off energies were typically 5% under the measured ones (in Carrier and Wei, arXiv:cond-mat/0403409), while its gaps are usually too narrow, and its spin splittings have had only one test against measurement (Sakano et al., arXiv:1205.3005)."}, "notes": ["The bands, and so the gap, were made self-consistent with spin–orbit coupling, with no atom moved.", "The crystal has an inversion, which with time reversal keeps every level twofold, so no band's spins are split.", "Coordinates of k are in the reciprocal axes of the conventional cell.", "The remaining notes are on the crystal's structure and ground state.", "The gap in r²SCAN is typically 20 to 30% too narrow, by our tests."], "values": {"r²SCAN_gap_without_the_coupling_eV": 2.13, "r²SCAN_gap_with_the_coupling_eV": 2.13, "valence_top_at": "Γ", "conduction_bottom_at": "zone-boundary point k = (0, 0.5, 0.5)", "valence_spin_splitting_meV": 0, "valence_spin_splitting_coefficient_α_eV_Å": 0, "conduction_spin_splitting_meV": 0, "conduction_spin_splitting_coefficient_α_eV_Å": 0}, "structure": {"cell": {"a": 5.785, "b": 9.055, "c": 12.75, "alpha": 82.27, "beta": 89.87, "gamma": 90.12}, "sites": [["Ca", "2i", 0.2436, 0.092, 0.3792], ["Ca", "2i", 0.2495, 0.629, 0.5572], ["Ca", "2i", 0.2508, 0.3805, 0.9526], ["Ca", "2i", 0.2501, 0.8169, 0.8251], ["In", "2i", 0.2059, 0.8609, 0.1486], ["In", "2i", 0.3099, 0.1932, 0.6563], ["S", "2i", 0.0629, 0.5564, 0.7621], ["S", "2i", 0.2458, 0.3478, 0.4885], ["S", "2i", 0.2421, 0.1328, 0.8468], ["S", "2i", 0.253, 0.1307, 0.149], ["S", "2i", 0.2548, 0.7884, 0.3431], ["S", "2i", 0.2522, 0.673, 0.0277], ["S", "2i", 0.2543, 0.9326, 0.6019], ["S", "2i", 0.4286, 0.5513, 0.7616]], "relaxed_in": "r²SCAN", "starting_structure": "a guess, made by putting other elements into another crystal's structure, and relaxing or resizing it with learned potentials"}, "ground_state": {"method": "r²SCAN", "program": "dft", "energy_above_hull_meV_per_atom": 69, "magnetic_order": "none"}, "notes_on_the_results": {"notes": ["Without the coupling, neither edge is a threefold level that lies clear of the other bands, so no split-off energy is given."]}, "run_times": {"this_property": ["r²SCAN+SOC single point with band energies (28 atoms, 16 k-points, with a search for the band edges over many further k-points): 27 s on 16 vCPUs (AMD EPYC)."]}}